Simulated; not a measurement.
{"formula": "La4FeZn3", "space_group": "P4/mmm", "property": "relaxed structure and formation energy", "method": {"name": "r²SCAN", "program": "dft", "known_error": "On magnetic metals in our tests, it missed measured formation enthalpies by 0.08 eV per atom and volumes by 2% on average. Its competing phases and elements may have used any of our builds. Put on one zero, their energies agreed within 0.13 meV per atom in nine of ten, but about one magnetic run in fifty ended in another state."}, "notes": ["A learned potential took the relaxation's first steps, and DFT finished it. No distortion of lower symmetry was looked for, except any that an order of spins or orbitals brings, so the crystal may be unstable against one.", "The hull is built from a list of measured and predicted phases of these elements, in the same method. Most of those were relaxed by a learned potential and then loosely by DFT, which in a few left the potential's cell as it was.", "In our tests the cohesive energies of 22 transition metals missed by 0.4 eV per atom on average, and a compound carries its elements' errors in proportion.", "The states at the Fermi level are averaged over about 0.1 eV.", "A label such as La1 counts that element's sites, in the structure's order.", "Our list of phases has no other structure of this formula, so none was compared.", "r²SCAN puts the magnetic metals Cr, Fe and Co too low in energy beside many of their compounds, so one that has been made can seem unstable, most of all where that element is among its competing phases. In our tests, the formation energies of CoSb, Co₂P, Zr₂Co, HfCo₂, FeGe, FeSi and Cr₃Si lay about 0.1 to 0.2 eV per atom above measured ones, but those of Pt's alloys with Cr or Fe (CrPt₃, FePt, FePt₃ and Fe₃Pt) lay about as far below.", "r²SCAN can give a metal moments that are too large, or that the real one lacks, and can choose the wrong order."], "caution": "Some of these results are doubtful; see the notes after them.", "values": {"formation_energy_eV_per_atom": -0.151, "energy_above_hull_meV_per_atom": 103, "cohesive_energy_eV_per_atom": 3.25, "band_gap_eV": 0.0, "states_at_fermi_level_per_eV_per_atom": 0.91, "unenhanced_sommerfeld_coefficient_mJ_per_K2_per_mol_of_atoms": 2.14, "density_g_per_cm3": 6.43, "volume_Å3_per_atom": 26.06, "magnetic_order": "ferromagnetic", "kind_of_order_is_decided_in_this_method": false, "net_moment_μB_per_formula_unit": 2.3, "dimensions_of_bonding": 3, "is_polar": false, "nearest_neighbours_Å": {"La–Fe": 3.18, "La–Zn": 3.25}, "neighbours": {"La1": "4 Fe at 3.18 Å, 4 Zn at 3.26 Å and 6 La (1 at 3.54, 4 at 3.73 and 1 at 3.81 Å)", "La2": "8 Zn at 3.25 Å and 6 La (4 at 3.73, 1 at 3.78 and 1 at 3.81 Å)", "Fe": "8 La at 3.18 Å [cube]", "Zn1": "8 La at 3.25 Å [cube]", "Zn2": "8 La (4 at 3.25 and 4 at 3.26 Å)"}, "shortest_distances_of_other_pairs_Å": {"Fe–Zn": 3.68, "Fe–Fe": 3.73, "Zn–Zn": 3.73}, "lowest_mixture_of_other_formulas": [{"formula": "LaZn", "space_group": "Pm-3m", "share_of_atoms": 0.5, "formation_energy_eV_per_atom": -0.329, "structure_is_from": "the Materials Project"}, {"formula": "La2Zn", "space_group": "I4/mmm", "share_of_atoms": 0.375, "formation_energy_eV_per_atom": -0.242, "structure_is_by_analogy": true}, {"formula": "Fe", "share_of_atoms": 0.125}], "energy_above_that_mixture_meV_per_atom": 103}, "structure": {"cell": {"a": 3.734, "c": 14.947}, "sites": [["La", "2g", 0, 0, 0.1185], ["La", "2g", 0, 0, 0.3736], ["Fe", "1c", 0.5, 0.5, 0], ["Zn", "1d", 0.5, 0.5, 0.5], ["Zn", "2h", 0.5, 0.5, 0.2465]], "relaxed_in": "r²SCAN", "before_relaxation": {"source": "a guess, made by putting other elements into a known structure and scaling its cell", "space_group": "P4/mmm", "cell": {"a": 3.675, "c": 14.883}, "sites": [["La", "2g", 0, 0, 0.1139], ["La", "2g", 0, 0, 0.3719], ["Fe", "1c", 0.5, 0.5, 0], ["Zn", "1d", 0.5, 0.5, 0.5], ["Zn", "2h", 0.5, 0.5, 0.2452]]}}, "notes_on_the_results": {"notes": ["The formation energy is relative to double hcp La, ferromagnetic bcc Fe and hcp Zn.", "The magnetic order is undecided, since the lowest states are too close to rank with confidence.", "In its magnetic order, a distortion strains the crystal by up to 0.3%, which is averaged out in the structure that is given.", "The search for the ground state has two passes, and its times and messages cover both. That descent is used where it ends clearly lower. The competing phases had no such descent, so a magnetic one may have a lower state too, which would raise the crystal against it.", "The filling of the orbitals can lower the symmetry, and so split sites and k-points that would be equivalent. The space group, polarity and names of k-points here are those of the structure with any slight distortion averaged out. To within 0.01 Å, the relaxed atoms themselves have the space group Cmmm."]}, "run_times": {"relaxation_and_ground_state": ["The learned potential PET-OMat, first guess at the structure, which DFT may not use (8 atoms): 10 s on 4 vCPUs (AMD EPYC).", "r²SCAN single point, 4 runs (8 atoms, spin-polarised): from 22 s (50 k-points) to 93 s (484 k-points) on 4 vCPUs (AMD EPYC), summing to 4.1 min.", "r²SCAN single point, 6 runs (spin-polarised): from 34 s (16 atoms, 128 k-points, light settings) to 4.5 min (32 atoms, 121 k-points, light settings) on 16 vCPUs (AMD EPYC), summing to 12 min.", "r²SCAN relaxation (8 atoms, 196 k-points, spin-polarised, 6 steps): 32 s on 16 vCPUs (AMD EPYC).", "r²SCAN relaxation (8 atoms, 196 k-points, spin-polarised, 6 steps): 8.5 min on 4 vCPUs (Intel Xeon).", "r²SCAN single point (8 atoms, 256 k-points, light settings): 11 s on 4 vCPUs (AMD EPYC).", "r²SCAN single point, 2 runs (16 atoms, 128 k-points, spin-polarised, light settings): 12 to 14 s each on 16 vCPUs (AMD EPYC).", "r²SCAN search for the lowest filling of the orbitals (8 atoms, 50 k-points, spin-polarised): 34 s on 4 vCPUs (Intel Xeon).", "r²SCAN relaxation, 3 runs (8 atoms, spin-polarised): from 1.8 min (196 k-points, 3 steps) to 9.1 min (484 k-points, 5 steps) on 4 vCPUs (Intel Xeon), summing to 14 min.", "r²SCAN relaxation (16 atoms, 242 k-points, spin-polarised, 3 steps): 1.9 min on 16 vCPUs (Intel Xeon).", "r²SCAN single point, 13 runs (light settings): from 35 s (8 atoms, 288 k-points, spin-polarised) to 19 min (32 atoms, 96 k-points, spin-polarised) on 4 vCPUs (Intel Xeon), summing to 49 min.", "r²SCAN single point with band energies (8 atoms, 484 k-points, bands at 198 k-points, spin-polarised): 3.2 min on 4 vCPUs (Intel Xeon).", "Together these used 9.3 vCPU-hours."]}}